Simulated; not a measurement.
{"formula": "Ti6RhSe2", "space_group": "P-62m", "property": "optical response and colour of a metal", "method": {"name": "r²SCAN", "program": "dft", "known_error": "In our tests on 21 metals, its reflectance near 633 nm missed the measured one by 4 percentage points in the median, but by 19 to 28 in copper, TiN and AuAl₂, and in an earlier test by 38 in VN."}, "notes": ["The spectrum is that of independent particles, without local fields or spin–orbit coupling. The free electrons' damping isn't calculated, but taken as 0.1 eV. The transitions between bands are smeared by 0.1 eV, and their lifetimes, which would smooth peaks and dips, are left out.", "A reflectance is a flat surface's at normal incidence, and the colour is that of its mirror reflection in daylight. They and ε are means over polarisations. The film is free-standing and has that mean ε, and the sunlight is AM1.5G. The sphere is far smaller than the wavelength, and a value for a range is a mean over photon energy.", "The lowest plasmon is taken as the first energy at which ε₁ rises through zero with an ε₂ under 2, or under 5 if that zero is sharp. The strongest peak of energy loss can lie far higher. Over 8 eV ε₁ often grazes zero, so the plasmon can be many eV wide, and another zero could have counted. Its energy hasn't been tested against measurement."], "values": {"unscreened_plasma_energy_of_free_electrons_eV": 3.11, "least_unscreened_plasma_energy_over_polarisations_eV": 1.97, "polarisation_of_plasmon_and_onset": "along c", "lowest_plasmon_eV": 10.85, "interband_onset_eV": null, "reflectance_percent": {"450 nm": 52, "550 nm": 58, "633 nm": 62, "650 nm": 62}, "permittivity_at_633_nm": {"ε1": -4.9, "ε2": 28}, "interband_ε2": {"0.5 eV": 64, "0.75 eV": 60, "1 eV": 39, "1.25 eV": 43, "1.5 eV": 35, "2 eV": 26, "3 eV": 17, "5 eV": 6.9}, "plasmonic_quality_−ε1/ε2_at_633_nm": 0.18, "colour_CIELAB": {"L*": 81, "a*": 1, "b*": 6, "C*": 6}, "sunlight_absorbed_by_an_opaque_piece_percent": 39, "daylight_through_a_10_nm_film_percent": 21, "width_of_hyperbolic_range_eV": 0.0, "absorption_of_a_small_sphere_in_water_um2_per_um3": {"400 to 700 nm": 13, "700 to 1350 nm": 3.7}, "mean_interband_ε2_from_800_to_2500_nm": 47}, "structure": {"cell": {"a": 7.002, "c": 3.402}, "sites": [["Ti", "3f", 0.4163, 0, 0], ["Ti", "3g", 0.7416, 0, 0.5], ["Rh", "1a", 0, 0, 0], ["Se", "2d", "1/3", "2/3", 0.5]], "relaxed_in": "r²SCAN", "starting_structure": "a calculated one from the Alexandria database"}, "ground_state": {"method": "r²SCAN", "program": "dft", "energy_above_hull_meV_per_atom": 71, "magnetic_order": "none"}, "notes_on_the_results": {"notes": ["The free electrons' plasma energy is 3.11 eV (2.0 across c and 4.6 along c). The plasmon is given for light polarised along c, where the crystal conducts best. That polarisation's ε₁ first rises through zero at 3.94 eV, but with an ε₂ of 10 that is too damped to count as a plasmon. The lowest zero that is sharp, or has little loss, is the plasmon at 10.85 eV.", "Up to 8 eV, the mean ε₂ of the transitions between bands has a local peak of 7.4 at 6.0 eV. For light polarised along c, the ε₂ of the transitions between bands is already over 1 at 0.3 eV, the lowest energy that is looked at, so no onset is given. A clear window, in which it stays under 1 just above the plasmon, is looked for only where the plasmon lies under 5 eV.", "At 633 nm, depending on the polarisation, it reflects 60% across c and 68% along c, a contrast of 8 points.", "The absorption of a small sphere of it in water has no strong, clear peak between 0.5 and 5 eV, but rises to 73 μm² per μm³ by 5 eV. The sphere's plasmon needs ε₁ near −3.5 and a small ε₂.", "From 0.3 eV, the lowest energy that is looked at, to 1.90 eV, ε₁ is negative for one polarisation and positive for another, and that is the widest of several such stretches. But to count as hyperbolic it has to be larger in size than ε₂ in both, and no such range is 0.05 eV wide. Within that stretch it comes nearest at 0.46 eV, where ε is 31 + 70i across c and −35 + 80i along c."]}, "run_times": {"this_property": ["r²SCAN single point with independent-particle optics (9 atoms, 468 k-points, 141 bands, k·p interpolation between the k-points): 2.2 min on 4 vCPUs (Intel Xeon)."]}}